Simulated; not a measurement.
{"formula": "Li2CuNiF6", "space_group": "P2_1/c", "property": "relaxed structure and formation energy", "method": {"name": "r²SCAN+U (U = 3 eV on Cu and 2.4 eV on Ni)", "program": "dft", "known_error": "On oxides, oxysalts and halides of mono- and divalent Cu in our tests, each left out of the fit of its elements' energies, it missed measured formation enthalpies by 0.02 eV per atom on average. Its competing phases and elements may have used any of our builds. Put on one zero, their energies agreed within 0.13 meV per atom in nine of ten, but about one magnetic run in fifty ended in another state."}, "notes": ["A learned potential took the relaxation's first steps, and DFT finished it. No distortion of lower symmetry was looked for, except any that an order of spins or orbitals brings, so the crystal may be unstable against one.", "The hull is built from a list of measured and predicted phases of these elements, in the same method. Most of those were relaxed by a learned potential and then loosely by DFT, which in a few left the potential's cell as it was.", "The energies of the metals with a U, and of O₂, F₂ and Cl₂, each have a shift that is fitted to measured formation enthalpies.", "In our tests on fluorides of Cr and Co, the method favoured the metal's higher valence by about 0.2 eV per metal atom, which bears on the energy above the hull.", "A label such as F1 counts that element's sites, in the structure's order.", "The formation energy is relative to bcc Li, Cu's fitted energy, Ni's fitted energy and F₂'s fitted energy.", "In our tests on five chlorides and bromides, the gap in r²SCAN with a U was up to 1.5 eV too narrow. We have tested no fluoride, whose gap may be several eV too narrow.", "r²SCAN+U can choose the wrong magnetic order, or give one to a crystal that really has none.", "Where Cu is beyond divalent, the gap and the moments can be false: r²SCAN with a U gave both to LaCuO₃, whose films are paramagnetic metals (Wang et al., arXiv:2504.07369, 2025)."], "caution": "Some of these results are doubtful; see the notes after them.", "structure": {"cell": {"a": 4.993, "b": 5.13, "c": 9.191, "beta": 121.53}, "sites": [["Li", "4e", 0.2482, 0.0341, 0.7396], ["Cu", "2a", 0, 0, 0], ["Ni", "2d", 0.5, 0, 0.5], ["F", "4e", 0.0956, 0.1792, 0.436], ["F", "4e", 0.2377, 0.6728, 0.4127], ["F", "4e", 0.4102, 0.1062, 0.2694]], "relaxed_in": "r²SCAN+U (U = 3 eV on Cu and 2.4 eV on Ni)", "before_relaxation": {"source": "a calculated one from the Alexandria database", "space_group": "P2_1/c", "cell": {"a": 5.054, "b": 5.18, "c": 9.394, "beta": 120.8}, "sites": [["Li", "4e", 0.245, 0.0354, 0.7377], ["Cu", "2a", 0, 0, 0], ["Ni", "2d", 0.5, 0, 0.5], ["F", "4e", 0.0991, 0.1804, 0.4379], ["F", "4e", 0.2294, 0.6745, 0.4097], ["F", "4e", 0.4173, 0.109, 0.2761]]}}, "values": {"formation_energy_eV_per_atom": -2.506, "energy_above_hull_meV_per_atom": 23, "band_gap_eV": 2.87, "gap_is_direct": false, "least_direct_gap_eV": 2.93, "density_g_per_cm3": 4.14, "volume_Å3_per_atom": 10.03, "magnetic_order": "antiferromagnetic", "kind_of_order_is_decided_in_this_method": false, "net_moment_μB_per_formula_unit": 0.0, "dimensions_of_bonding": 3, "is_polar": false, "nearest_neighbours_Å": {"Cu–F": 1.89, "Li–F": 1.89, "Ni–F": 2.0}, "neighbours": {"Li": "7 F (4 at 1.89 to 1.98 and 3 at 2.56 to 2.73 Å) [1 more F at 2.95 Å]", "Cu": "6 F (2 at 1.89, 2 at 1.96 and 2 at 2.31 Å) [CuF₆ octahedron, uneven bonds, angles 81 to 99°]", "Ni": "6 F (2 at 2.00, 2 at 2.01 and 2 at 2.02 Å) [NiF₆ octahedron, angles 85 to 95°]", "F1": "1 Cu at 1.89 Å, 3 Li (1 at 1.96, 1 at 2.59 and 1 at 2.73 Å) and 1 Ni at 2.01 Å", "F2": "2 Li at 1.94 and 2.56 Å, 1 Cu at 1.96 Å and 1 Ni at 2.02 Å", "F3": "2 Li at 1.89 and 1.98 Å, 1 Ni at 2.00 Å and 1 Cu at 2.31 Å"}, "shortest_distances_of_other_pairs_Å": {"Li–Cu": 3.04, "Li–Ni": 3.06, "Li–Li": 3.53, "Cu–Ni": 3.58}, "lowest_mixture_of_other_formulas": [{"formula": "LiF", "space_group": "Fm-3m", "share_of_atoms": 0.4, "formation_energy_eV_per_atom": -3.182, "structure_is_from": "the Materials Project"}, {"formula": "CuF2", "space_group": "P2_1/c", "share_of_atoms": 0.3, "formation_energy_eV_per_atom": -1.878, "structure_is_from": "the Materials Project"}, {"formula": "NiF2", "space_group": "P4_2/mnm", "share_of_atoms": 0.3, "formation_energy_eV_per_atom": -2.309, "structure_is_from": "the Materials Project"}], "energy_above_that_mixture_meV_per_atom": 23}, "notes_on_the_results": {"notes": ["Through its 7 F, Li shares a face with 1 Cu, edges with 3 Li, 1 Cu and 3 Ni, and corners with 4 Li, 2 Cu and 1 Ni. Through its 6 F, Cu shares faces with 2 Li, edges with 2 Li, and corners with 4 Li and 6 Ni. Through its 6 F, Ni shares edges with 6 Li, and corners with 2 Li and 6 Cu.", "Another structure of this formula, one from the Materials Project in space group I4/mmm, lies 235 meV per atom above the crystal.", "The magnetic order is undecided, since the lowest states are too close to rank with confidence.", "The gap depends on the order: in r²SCAN+U and on the same k-points, another state, with a net moment of 1.0 μB per formula unit, has a gap that is 0.16 eV narrower.", "Occupations of the d shells' natural orbitals, out of 1 for each spin, with U = 3 eV on Cu and 2.4 eV on Ni: Cu, majority 1.00 × 3, 0.99 × 2 and minority 1.00 × 3, 0.99, 0.21; Ni, majority 1.00 × 4, 0.99 and minority 1.00 × 3, 0.11, 0.10.", "The electrons with a U may settle in several states, and this is the lowest that a search found in this cell.", "The band gap is indirect, from Γ to the zone-boundary point k = (0, 0.5, 0). The least direct gap lies at the zone-boundary point k = (0.5, 0.5, −0.5). Here k is in the reciprocal axes of the conventional cell."]}, "run_times": {"relaxation_and_ground_state": ["The learned potential PET-OMat, first guess at the structure, which DFT may not use (20 atoms): 8 s on 4 vCPUs (Intel Xeon).", "r²SCAN+U single point, 8 runs (20 atoms): from 16 s (24 k-points, spin-polarised, light settings) to 38 s (64 k-points, spin-polarised, light settings) on 4 vCPUs (Intel Xeon), summing to 3.3 min.", "r²SCAN+U single point, 21 runs (spin-polarised): from 8 s (20 atoms, 72 k-points, light settings) to 45 s (20 atoms, 192 k-points) on 16 vCPUs (Intel Xeon), summing to 7.9 min.", "r²SCAN+U search for the lowest filling of the orbitals, 2 runs (20 atoms, 18 k-points, spin-polarised, light settings): 27 to 75 s each on 4 vCPUs (Intel Xeon).", "r²SCAN+U relaxation (20 atoms, 48 k-points, spin-polarised, 7 steps): 17 s on 16 vCPUs (Intel Xeon).", "r²SCAN+U single point with band energies, 2 runs (20 atoms, 192 k-points, spin-polarised): 31 s (bands at 66 k-points) and 45 s (bands at 186 k-points) on 16 vCPUs (Intel Xeon).", "Together these used 2.9 vCPU-hours."]}}